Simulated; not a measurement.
{"formula": "NiAs2", "space_group": "Pbca", "property": "Bader charges", "method": {"name": "r²SCAN, with Bader's analysis of the density", "program": "our DFT code", "known_error": "In our tests on over 100 crystals, our DFT code's and VASP's mean charges of an element differed by 0.01 e in the median, and by about 0.3 e at most, in perchlorates, where our DFT code's match a calculation with all the electrons."}, "notes": ["A Bader charge is not an oxidation state: in a salt it's usually smaller, and in an alloy it also counts how the atoms share the space.", "Our own script averages the atoms' charges, and gives any maximum of the density on a bond between two like atoms of a non-metal or metalloid to those atoms.", "Electrons between the atoms, as in an electride, count as an atom's unless the density has a maximum there."], "values": {"mean_charges_e": {"Ni": 0.09, "As": -0.04}, "mean_basin_volumes_Å3": {"Ni": 11.6, "As": 18.2}}, "structure": {"cell": {"a": 5.758, "b": 5.837, "c": 11.443}, "sites": [["Ni", "8c", 0.0036, 0.1755, 0.1285], ["As", "8c", 0.1197, 0.5554, 0.181], ["As", "8c", 0.1342, 0.1892, 0.9311]], "relaxed_in": "r²SCAN", "starting_structure": "a calculated one from the Materials Project"}, "ground_state": {"method": "r²SCAN", "program": "our DFT code", "energy_above_hull_meV_per_atom": 0, "magnetic_order": "none"}, "run_times": {"this_property": ["Our DFT code, r²SCAN single point with Bader charges (24 atoms, 216 k-points): 43 s on 16 vCPUs (AMD EPYC)."]}}